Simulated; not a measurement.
{"formula": "CaMg5", "space_group": "P6/mmm", "property": "relaxed structure and formation energy", "method": {"name": "r²SCAN", "program": "dft", "known_error": "On alloys and other crystals with few anions or none in our tests, it missed measured formation enthalpies by 0.05 eV per atom and volumes by 1.5% on average. Its competing phases and elements may have used any of our builds. Put on one zero, their energies agreed within 0.13 meV per atom in nine of ten, but about one magnetic run in fifty ended in another state."}, "notes": ["A learned potential took the relaxation's first steps, and DFT finished it. No distortion of lower symmetry was looked for, except any that an order of spins or orbitals brings, so the crystal may be unstable against one.", "The hull is built from a list of measured and predicted phases of these elements, in the same method. Most of those were relaxed by a learned potential and then loosely by DFT, which in a few left the potential's cell as it was.", "The states at the Fermi level are averaged over about 0.1 eV.", "A label such as Mg1 counts that element's sites, in the structure's order.", "The formation energy is relative to fcc Ca and hcp Mg."], "caution": "Some of these results are doubtful; see the notes after them.", "values": {"formation_energy_eV_per_atom": -0.021, "energy_above_hull_meV_per_atom": 45, "cohesive_energy_eV_per_atom": 1.79, "band_gap_eV": 0.0, "states_at_fermi_level_per_eV_per_atom": 0.52, "unenhanced_sommerfeld_coefficient_mJ_per_K2_per_mol_of_atoms": 1.23, "density_g_per_cm3": 1.68, "volume_Å3_per_atom": 26.56, "magnetic_order": "none", "dimensions_of_bonding": 3, "is_polar": false, "nearest_neighbours_Å": {"Mg–Mg": 3.03, "Ca–Mg": 3.5}, "neighbours": {"Ca": "18 Mg (6 at 3.50 and 12 at 3.93 Å)", "Mg1": "9 Mg (6 at 3.05 and 3 at 3.50 Å) and 3 Ca at 3.50 Å", "Mg2": "8 Mg (4 at 3.03 and 4 at 3.05 Å) and 4 Ca at 3.93 Å [distorted icosahedron]"}, "lowest_mixture_of_other_formulas": [{"formula": "CaMg2", "space_group": "P6_3/mmc", "share_of_atoms": 0.5, "formation_energy_eV_per_atom": -0.131, "structure_is_from": "the Materials Project"}, {"formula": "Mg", "share_of_atoms": 0.5}], "energy_above_that_mixture_meV_per_atom": 45}, "structure": {"cell": {"a": 6.069, "c": 4.996}, "sites": [["Ca", "1a", 0, 0, 0], ["Mg", "2c", "1/3", "2/3", 0], ["Mg", "3g", 0.5, 0, 0.5]], "relaxed_in": "r²SCAN", "before_relaxation": {"source": "a guess, made by putting other elements into another crystal's structure, and relaxing or resizing it with learned potentials", "space_group": "P6/mmm", "cell": {"a": 6.048, "c": 5.036}, "sites": [["Ca", "1a", 0, 0, 0], ["Mg", "2c", "1/3", "2/3", 0], ["Mg", "3g", 0.5, 0, 0.5]]}}, "notes_on_the_results": {"notes": ["Another structure of this formula, one from the Materials Project in space group P-62m, is level with the crystal, and has nearly the same volume.", "The relaxed crystal is itself among the listed phases, one built by analogy with a form of SrMg₅.", "No moments survive from a start with parallel spins."]}, "run_times": {"relaxation_and_ground_state": ["The learned potential PET-MAD, first guess at the structure, which DFT may not use (6 atoms): 19 s on 4 vCPUs (Intel Xeon).", "r²SCAN single point, 4 runs (6 atoms): from 4 s (80 k-points, spin-polarised) to 7 s (252 k-points, spin-polarised, light settings) on 4 vCPUs (AMD EPYC), summing to 23 s.", "r²SCAN relaxation (6 atoms, 288 k-points, 5 steps): 10 s on 4 vCPUs (AMD EPYC).", "r²SCAN single point with band energies (6 atoms, 392 k-points, bands at 136 k-points): 9 s on 4 vCPUs (AMD EPYC).", "Together these used 4.1 vCPU-minutes."]}}